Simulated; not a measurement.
{"what": "The least recoil energy that knocks Al off a surface, as in sputtering and in the ion step of plasma atomic layer etching", "surface": "bare amorphous Al₂O₃", "kick": "It's given to the Al atom, along the outward normal.", "series": "Other records change the material, its ending, the modifier, its coverage, the kicked atoms or the angle.", "method": "Born–Oppenheimer molecular dynamics in plane-wave PAW DFT, with r²SCAN in VASP, a cutoff of 400 eV and no dipole correction. It has Γ alone, Gaussian smearing of 0.08 eV, whose free energy it follows, and the PAW files Al, H and O.", "search": "The kicked atoms are given one common velocity, and the rest start still, at 0 K. Velocity Verlet moves them on VASP's forces, with no thermostat and a time step that keeps each move under about 0.1 Å. As bonds stretch, the electrons are solved again from spin-polarised starts, and a lower state is taken. A trial near the threshold then goes back to about where that state became the lower. The energy that it still gains is added to the outward motion of the kicked atoms and their ligands. A trial ends once the leading atom has turned back, or has come clear, with whatever it carries, by 2.5 Å more than the covalent radii's sum and at least 4 Å, or by 0.8 Å less once it's over the whole slab and pulled by under 0.2 eV/Å. One that does neither in 1.6 ps or 700 steps, or that nears the slab's next image, counts as not leaving. One that is clear counts as leaving if it has energy to spare. That is its kinetic energy along the normal, less the binding that remains and the numerical drift of the total energy, of which a hot molecule, or one with atoms that weren't kicked, is charged only its rise's share. The binding comes from the slab and the fragment calculated apart, each neutral and as it stands. Kicks are tried until one that takes it off and one that doesn't lie within 6%. That assumes that a stronger kick never does less, which can fail where the atom runs into others or can take them with it. Where that seemed likely, a weaker kick was tried too.", "limits": "This is one site and one direction, and counts only the first flight. What leaves is taken to be neutral, and the electrons stay in their lowest state that was found. Their total spin is free to change, which a real flight may be too quick for, and would then cost more. There are no vibrations, which would spread the threshold, and no spin–orbit coupling, which would lower it for a heavy open-shell atom. It isn't the ion energy at which sputtering begins, since an ion passes on only part of its energy, and that has to be turned outwards.", "check_against_measurements": "Three thresholds in r²SCAN were checked against electron-beam damage. A threshold's largest part is the energy to free an atom, which was checked by 24 elements' cohesive energies, without zero-point or spin–orbit terms. In r²SCAN those are a mean of 0.36 eV (6%) off, and the differences between elements 0.51 eV (25%), of which 94% have the right sign. The three thresholds meet the marks that were set beforehand, and those differences miss theirs, of 20%. Neither check has a surface of this sort, so it's unchecked.", "slab": "Al₃₆H₆O₅₇, over 111 Å². The slab was cut from a glass that the learned potential PET-MAD-S 1.6 quenched from the melt, and that r²SCAN+rVV10 relaxed to zero stress. Its lower part is held, and carries three split water molecules. That potential placed the water, and annealed the slab, and r²SCAN+rVV10 then chose among several forms. This is one patch of 1.1 nm² of one glass, whose sites differ from each other and from other patches'. Its lattice is r²SCAN+rVV10's, from our DFT code. Its free atoms were relaxed in r²SCAN in VASP, to a largest force of 0.04 eV/Å.", "threshold_in_r²SCAN": {"eV": 19.1, "between_eV": [18.53, 19.55], "found": "where the spare energy vanishes, by interpolation", "the_Al_leaves_just_above_it_as": "Al", "ratio_to_the_frozen_removal_energy": 1.25}, "doubts": ["Some of these results are doubtful; see the notes after them."], "the_kicked_atoms": {"about": "In r²SCAN, before the kick. Bonds are judged by distance, up to 1.25 times the covalent radii's sum, but none is counted between a compound's cations, and only one for an H on a non-metal. Bader's charges scatter by about 0.1 e between like atoms.", "kicked_mass_Da": 27.0, "depth_of_the_Al_under_the_highest_atom_Å": 1.23, "bonds_to_the_rest_Å": {"Al–O": [1.69, 1.7, 1.79, 1.87]}, "Bader_charges_e": {"the_kicked_Al": 2.45, "mean_of_the_atoms_that_hold_it": {"O": -1.65}}, "the_slab's_gap_on_these_k_points_eV": 4.39}, "frozen_removal_energy": {"about": "The energy to take the kicked atoms far away with every atom frozen, theirs and the slab's, as single points on the r²SCAN structure. The slab and the free atoms are each neutral, and each the lowest that a few starting spins led to. The other methods start from r²SCAN's electronic states, and only rVV10 has long-range dispersion. Nothing relaxes, so it's more than a desorption energy.", "eV": {"r²SCAN": 15.32, "r²SCAN+rVV10": 15.46, "PBEsol": 15.28, "RPBE": 13.72, "HSE06": 15.25}, "the_methods": "agree that it costs energy", "spread_eV": 1.74, "spread_%_of_r²SCAN's": 11.4, "moments_in_r²SCAN_μB": {"free Al": 1, "the slab that is left": 2.98}}, "trials_in_r²SCAN": [{"kick_eV": 18.53, "outcome": "Al comes clear, but would fall back", "after_fs": 102, "steps_calculated": 75, "highest_rise_Å": 5.76, "kinetic_energy_along_the_normal_eV": 1.19, "binding_that_remains_eV": 1.77, "spare_eV": -0.79, "gained_by_changes_of_spin_state_eV": 0.05, "drift_of_the_total_energy_%_of_the_kick": 1.1}, {"kick_eV": 19.55, "outcome": "Al leaves", "after_fs": 80, "steps_calculated": 72, "highest_rise_Å": 5.52, "kinetic_energy_along_the_normal_eV": 2.75, "binding_that_remains_eV": 1.89, "spare_eV": 0.63, "gained_by_changes_of_spin_state_eV": 0.05, "drift_of_the_total_energy_%_of_the_kick": 1.2}, {"kick_eV": 21.75, "outcome": "Al leaves", "after_fs": 65, "steps_calculated": 65, "highest_rise_Å": 5.45, "kinetic_energy_along_the_normal_eV": 5.37, "binding_that_remains_eV": 1.84, "spare_eV": 3.43, "gained_by_changes_of_spin_state_eV": 0.06, "drift_of_the_total_energy_%_of_the_kick": 0.5}], "the_slowest_flight_that_left": {"about": "In r²SCAN, after the kick of 19.55 eV. The rise, the kinetic energy and the pull are along the normal, for the centre of mass of the kicked atoms with any ligands that hung on them, less any that have broken away. Their moment is that within the PAW spheres, which hold only part of it.", "columns": ["fs", "rise_Å", "kinetic_energy_eV", "the_cell's_potential_energy_eV", "pull_back_eV_per_Å", "moment_μB"], "rows": [[4.62, 0.54, 18.0, 1.55, 4.59, 0.0], [9.54, 1.07, 15.1, 4.2, 6.32, 0.0], [14.04, 1.52, 12.39, 6.42, 5.47, 0.2], [20.08, 2.05, 9.33, 8.82, 6.11, 0.24], [27.04, 2.58, 7.37, 10.6, 2.49, 0.01], [33.41, 3.03, 6.31, 11.63, 2.29, 0.0], [41.75, 3.56, 5.17, 12.71, 1.96, 0.0], [49.37, 4.01, 4.38, 13.67, 1.59, 0.01], [59.38, 4.54, 3.63, 14.56, 1.23, 0.01], [70.33, 5.07, 3.07, 15.08, 0.89, 0.02], [80.11, 5.52, 2.75, 15.66, 0.56, 0.03]], "hardest_pull_eV_per_Å": 6.91, "at_a_rise_of_Å": 1.25, "as_Al_comes_clear": {"angle_from_the_normal_deg": 6, "kinetic_energy_of_its_sideways_motion_eV": 0.03, "kinetic_energy_of_the_slab_eV": 1.34, "largest_move_of_an_atom_of_the_slab_Å": 1.17}}, "least_energy_of_a_particle_that_could_give_the_kick": {"about": "By the kinematics of one elastic head-on collision, from the r²SCAN threshold. They hold only for one direct hit from behind the atom, as by an electron that has crossed a thin foil, and aren't thresholds for a plasma's ions.", "an_ion_eV": {"He": 42.4, "Ne": 19.5, "Ar": 19.8, "Kr": 25.9, "Xe": 33.8}, "an_electron_keV": 197.0}, "tests_of_the_method": {"The frozen removal energy in r²SCAN on a shifted 2×2 mesh": {"eV": 15.35, "difference_eV": 0.02, "difference_%": 0.2}}, "structure": {"about": "In Å, with atoms counted from 0.", "cell": [[10.363, 0.0, 0.0], [-0.074, 10.699, 0.0], [0.0, 0.0, 24.1]], "symbols": ["Al", "Al", "O", "O", "O", "Al", "O", "Al", "O", "O", "O", "Al", "O", "O", "O", "Al", "O", "Al", "Al", "Al", "Al", "O", "O", "O", "O", "Al", "O", "O", "O", "Al", "O", "Al", "O", "Al", "Al", "O", "O", "O", "O", "Al", "Al", "O", "Al", "O", "O", "O", "O", "O", "Al", "O", "Al", "O", "O", "Al", "Al", "O", "O", "Al", "O", "Al", "O", "Al", "Al", "O", "Al", "O", "O", "Al", "O", "O", "O", "Al", "Al", "O", "Al", "O", "O", "O", "O", "Al", "O", "O", "Al", "Al", "O", "O", "O", "Al", "Al", "O", "O", "H", "H", "O", "H", "H", "O", "H", "H"], "positions": [[1.776, 5.05, 4.104], [1.059, 2.227, 4.485], [7.309, 9.059, 3.923], [9.895, 2.857, 3.856], [2.843, 6.349, 4.106], [8.641, 10.293, 4.097], [2.407, 3.369, 4.13], [9.449, 4.684, 4.081], [7.394, 1.112, 4.008], [9.609, 8.793, 4.656], [0.419, 4.942, 5.326], [3.141, 7.388, 5.432], [5.21, 2.731, 4.013], [3.776, 9.044, 5.201], [1.708, 0.529, 4.281], [8.071, 7.672, 4.858], [9.387, 0.712, 5.424], [8.473, 2.212, 4.85], [3.864, 3.176, 5.336], [5.698, 9.097, 4.78], [2.936, 10.63, 5.5], [1.593, 7.613, 6.329], [4.031, 1.361, 5.509], [7.882, 4.029, 4.639], [8.667, 6.339, 3.703], [10.305, 8.272, 6.16], [9.011, 7.104, 6.36], [6.329, 7.542, 5.528], [4.096, 6.629, 6.674], [0.954, 4.024, 6.782], [0.801, 2.328, 6.245], [0.226, 0.58, 6.739], [2.728, 4.054, 6.619], [5.694, 1.061, 4.626], [6.879, 4.149, 6.114], [1.936, 10.629, 6.955], [9.971, 9.604, 7.252], [5.972, 10.427, 5.972], [5.134, 4.168, 6.174], [8.94, 6.031, 7.782], [1.844, 7.187, 8.061], [10.147, 4.62, 8.005], [5.875, 6.843, 7.183], [7.274, 5.504, 7.122], [5.208, 5.952, 8.648], [2.461, 5.635, 8.629], [7.605, 2.534, 6.503], [9.78, 1.365, 8.181], [4.009, 4.947, 7.604], [0.12, 7.361, 8.536], [5.89, 10.108, 7.681], [2.35, 1.483, 9.235], [4.573, 3.488, 8.721], [9.88, 4.623, 9.892], [2.53, 10.359, 8.694], [8.536, 5.842, 9.513], [2.55, 8.521, 8.957], [10.086, 9.042, 8.918], [6.297, 8.393, 8.15], [8.094, 1.825, 7.999], [0.7, 5.584, 10.807], [5.924, 3.265, 9.87], [0.598, 1.372, 9.527], [4.403, 10.534, 8.562], [5.124, 6.056, 10.372], [0.77, 10.313, 9.56], [7.579, 2.78, 9.427], [3.498, 2.629, 9.847], [2.949, 3.866, 10.87], [8.55, 9.051, 9.794], [8.768, 6.794, 12.119], [6.905, 8.341, 9.831], [2.707, 8.369, 10.781], [7.261, 0.355, 8.477], [8.733, 2.619, 10.887], [3.532, 6.703, 10.906], [8.685, 0.959, 11.197], [6.448, 7.079, 10.866], [0.0, 2.872, 10.196], [2.389, 5.386, 10.399], [6.085, 4.655, 10.939], [1.194, 8.136, 11.57], [4.852, 0.041, 10.345], [7.794, 10.625, 10.149], [3.442, 9.912, 10.99], [5.001, 1.804, 10.53], [6.28, 9.86, 10.599], [-0.015, 6.976, 11.622], [7.716, 5.729, 11.162], [8.694, 4.232, 11.414], [0.467, 5.129, 2.828], [0.559, 4.656, 2.0], [9.216, 6.821, 3.071], [5.081, 10.394, 3.52], [5.632, 10.403, 2.731], [5.85, 3.325, 3.611], [9.748, 10.666, 2.761], [9.607, 0.713, 2.198], [1.074, 0.032, 3.696]], "held_atoms": [0, 1, 2, 3, 4, 5, 6, 7, 8, 9, 10, 11, 12, 13, 14, 15, 16, 17, 18, 19, 20, 21, 22, 23, 24, 25, 26, 27, 28, 29, 30, 31, 32, 33, 34, 35, 36, 37, 38, 42, 43, 46, 48, 90, 91, 92, 93, 94, 95, 96, 97, 98], "kicked_atoms": [74], "direction_of_the_kick": [0, 0, 1], "moves_of_over_0.2_Å_by_the_end_of_the_trial_at_19.55_eV": {"Al 39": [0.02, -0.15, 0.16], "O 49": [-0.16, -0.01, 0.14], "Al 53": [-0.12, -0.49, 0.12], "O 55": [-0.04, -0.45, 0.23], "O 58": [0.13, 0.14, 0.1], "O 60": [-0.12, -0.27, -0.07], "O 69": [0.05, 0.33, 0.24], "O 70": [0.07, -0.19, 0.11], "Al 71": [0.05, 0.3, 0.16], "O 73": [-0.01, 0.16, 0.14], "Al 74": [0.36, -0.08, 5.52], "O 76": [-0.31, 0.24, 0.55], "O 78": [0.08, -0.24, 0.4], "O 81": [-0.05, -0.18, -0.08], "Al 83": [-0.02, 0.32, 0.12], "O 86": [0.04, 0.23, 0.22], "Al 87": [-0.06, -0.19, -0.23], "Al 88": [-0.06, -0.22, 0.22], "O 89": [-0.33, 0.19, 1.11]}}, "notes_on_the_results": {"doubts": ["At 19.55 eV, Al came clear with no moment, though it has an odd number of electrons when neutral. So it's probably an ion there, and the binding that remains, 1.89 eV (10% of the kick), includes the cost of making it neutral. As an ion, it may leave after a weaker kick."]}, "run_times": ["r²SCAN relaxation in VASP (99 atoms): 562 s on 16 vCPUs (AMD EPYC).", "single point in VASP (r²SCAN), 7 runs (98 to 99 atoms): 87 to 2,340 s each on 16 vCPUs (AMD EPYC, Intel Xeon).", "single points of a free atom or molecule in VASP, in several spin states (r²SCAN) (1 atoms): 30 s on 16 vCPUs (AMD EPYC).", "a leg of a r²SCAN trajectory in VASP, 8 runs (99 atoms): 2,065 to 4,984 s each on 16 vCPUs (AMD EPYC, Intel Xeon).", "single points in VASP (r²SCAN, r²SCAN+rVV10, PBEsol, RPBE), 2 runs (98 to 99 atoms): 164 to 465 s each on 16 vCPUs (AMD EPYC, Intel Xeon).", "single points of a free atom or molecule in VASP, in several spin states (r²SCAN, r²SCAN+rVV10, PBEsol, RPBE) (1 atoms): 40 s on 16 vCPUs (AMD EPYC).", "r²SCAN single point in VASP, with Bader's charges by critic2 (99 atoms): 93 s on 16 vCPUs (AMD EPYC).", "single points in VASP (r²SCAN, HSE06), 2 runs (98 to 99 atoms): 328 to 1,275 s each on 16 vCPUs (AMD EPYC).", "single points of a free atom or molecule in VASP, in several spin states (r²SCAN, HSE06) (1 atoms): 40 s on 16 vCPUs (AMD EPYC)."]}